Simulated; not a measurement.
{"formula": "K2CaVCl6", "space_group": "Fm-3m", "property": "magnetic ordering temperature, exchange couplings and magnons", "method": {"name": "r²SCAN+U+rVV10 (U = 1 eV on V) fit to collinear orders' energies, with a classical Monte Carlo", "program": "The DFT code and UppASD 6.0.2", "known_error": "On oxides and fluorides with a U it was mostly too low, and came within a quarter of the measured ordering temperature for 7 of 9 in our first test but only 1 of 11 in a second, where it gave 0.1 to 2 times the measured one, and it was far too high for a ferromagnetic iodide."}, "notes": ["These values belong to the calculated collinear order, which may well not be the real one, and another order would have others.", "The couplings are from the energies of collinear orders, with the relaxed crystal held. 8 runs were made, in cells of up to 40 atoms. The k-meshes have 32 to 64 points.", "The model leaves out anisotropy, which can hold a collinear order against a small gain.", "The Curie–Weiss temperature is much rougher than an ordering temperature, and can have the wrong sign where couplings compete.", "A coupling's neighbours are the number of such pairs that an atom of its first site has, on average.", "With the same couplings, quantum spins S would have mean-field and Curie–Weiss temperatures (S + 1)/S times as large as these classical ones.", "With a U the couplings and magnons may still be too strong. Classical spins order too low, which can hide that in the temperature.", "The remaining notes are on the crystal's structure and ground state.", "In our tests on five chlorides and bromides, the gap in r²SCAN with a U was up to 1.5 eV too narrow.", "r²SCAN+U+rVV10 can choose the wrong magnetic order, or give one to a crystal that really has none."], "caution": "Some of these results are doubtful; see the notes after them.", "values": {"neel_temperature_K": null, "mean_field_temperature_K": null, "curie_weiss_temperature_K": -14, "model_keeps_the_order": false, "magnon_bandwidth_meV": null, "mean_spins_with_what_they_induce_μB": {"V": 3.0}, "chief_couplings": [{"pair": "V–V", "distance_Å": 7.23, "neighbours": 12, "spins": "67% opposed", "J_meV": -0.28}, {"pair": "V–V", "distance_Å": 10.23, "neighbours": 6, "spins": "parallel", "J_meV": -0.01}]}, "structure": {"cell": {"a": 10.229}, "sites": [["K", "8c", 0.25, 0.25, 0.25], ["Ca", "4a", 0, 0, 0], ["V", "4b", 0.5, 0.5, 0.5], ["Cl", "24e", 0.259, 0, 0]], "relaxed_in": "r²SCAN+U+rVV10 (U = 1 eV on V)", "starting_structure": "a calculated one from the Alexandria database"}, "ground_state": {"method": "r²SCAN+U+rVV10", "program": "dft", "energy_above_hull_meV_per_atom": 47, "magnetic_order": "antiferromagnetic"}, "notes_on_the_results": {"notes": ["They are fitted to E = −Σ J e·e over pairs of unit vectors, so a positive J favours parallel spins. There are 2 couplings, out to 10.2 Å, which take in those of longer bonds. The fit misses the energies by 0.00 meV per spin, where those energies span 2.3 meV per spin.", "All of one atom's couplings add up to: V +1.05 meV. In such a sum each counts as positive where it favours this order. In the model, parallel spins lie 2.3 meV per spin above this order, with the structure held.", "Cooled in UppASD, the model ends in another collinear order, 0.03 meV per spin below this order. That gain is 5.3% of the cooled state's energy. In that state the V–V pairs at 7.23 Å that are opposed in this order have a mean cosine of −0.50, and the V–V pairs at 7.23 Å that are parallel in this order have a mean cosine of 0.00.", "In a classical Monte Carlo (UppASD) the cooled state orders at 1.5 K, against 4.3 K in mean field. Since that state isn't the collinear order that was calculated, neither of its temperatures is given as a value."]}, "run_times": {"this_property": ["r²SCAN+U+rVV10 single point, 8 runs (spin-polarised): from 17 s (20 atoms, 64 k-points) to 3.9 min (40 atoms, 36 k-points) on 4 vCPUs (Intel Xeon), summing to 10 min.", "UppASD, classical Heisenberg Monte Carlo temperature scan with the model's ground state (2 spins and 18 couplings per cell, supercells of some thousands of spins): 60 s on 16 vCPUs (AMD EPYC).", "Together these used 58 vCPU-minutes."]}}